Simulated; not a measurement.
{"formula": "CsGe2SbCl8", "space_group": "P-1", "property": "Bader charges", "method": {"name": "r²SCAN+rVV10, with Bader's analysis of the density", "program": "our DFT code", "known_error": "In our tests on over 100 crystals, our DFT code's and VASP's mean charges of an element differed by 0.01 e in the median, and by about 0.3 e at most, in perchlorates, where our DFT code's match a calculation with all the electrons."}, "notes": ["A Bader charge is not an oxidation state: in a salt it's usually smaller, and in an alloy it also counts how the atoms share the space.", "Our own script averages the atoms' charges, and gives any maximum of the density on a bond between two like atoms of a non-metal or metalloid to those atoms.", "The values leave out spin–orbit coupling.", "The remaining notes are on the crystal's structure and ground state.", "The gap of a halide in r²SCAN+rVV10 is typically 25 to 35% too narrow, by our tests."], "caution": "The crystal's structure or ground state is in some doubt; see the notes after the results.", "values": {"mean_charges_e": {"Cs": 0.89, "Ge": 1.15, "Sb": 1.69, "Cl": -0.61}, "mean_basin_volumes_Å3": {"Cs": 37.5, "Ge": 20.8, "Sb": 18.6, "Cl": 31.6}}, "structure": {"cell": {"a": 5.906, "b": 7.255, "c": 9.012, "alpha": 81.61, "beta": 94.65, "gamma": 103.23}, "sites": [["Cs", "1a", 0, 0, 0], ["Ge", "2i", 0.4369, 0.6464, 0.3199], ["Sb", "1b", 0, 0, 0.5], ["Cl", "2i", 0.2021, 0.272, 0.2974], ["Cl", "2i", 0.053, 0.7131, 0.3489], ["Cl", "2i", 0.4124, 0.6975, 0.0678], ["Cl", "2i", 0.376, -0.0036, 0.6812]], "relaxed_in": "r²SCAN+rVV10", "starting_structure": "a calculated one from the Alexandria database"}, "ground_state": {"method": "r²SCAN+rVV10", "program": "our DFT code", "energy_above_hull_meV_per_atom": 69, "magnetic_order": "none"}, "notes_on_the_results": {"notes": ["The basins leave out 6% of the cell, where the density is under 0.001 electrons per bohr³.", "The remaining notes are on the crystal's structure and ground state.", "The crystal's relaxation moved far from the starting structure."]}, "run_times": {"this_property": ["Our DFT code, r²SCAN+rVV10 single point with Bader charges (12 atoms, 112 k-points): 20 s on 16 vCPUs (Intel Xeon)."]}}